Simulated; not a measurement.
{"formula": "Ba4AgSb3O12", "space_group": "Im-3m", "property": "elastic stiffness", "method": {"name": "r²SCAN, from the stresses under strains of about 1% with the atoms relaxed, at 0 K", "program": "dft", "known_error": "In our tests of r²SCAN on semiconductors and insulators without moments, the bulk modulus was typically 6% from the measured one (167 crystals), and the shear modulus 4%, mostly too high (57)."}, "notes": ["The constants are the independent ones, in Voigt's notation.", "The first three moduli are a polycrystal's, as Hill's means of Reuss's and Voigt's bounds, and they give the sound speeds and the Debye temperature. The hydrostatic bulk modulus is a single crystal's, in the limit of zero pressure. The minimum conductivity is Cahill's estimate of what vibrations alone would carry in the same solid fully disordered, at high temperature, and isn't the crystal's.", "An elastically stable crystal can still have unstable vibrations.", "The values leave out spin–orbit coupling.", "The remaining notes are on the crystal's structure and ground state.", "r²SCAN puts Cu's and Ag's filled d levels too high, so such a compound's gap is typically 0.8 to 1.5 eV too narrow, and can close."], "structure": {"cell": {"a": 8.362}, "sites": [["Ag", "2a", 0, 0, 0], ["Ba", "8c", 0.25, 0.25, 0.25], ["Sb", "6b", 0, 0.5, 0.5], ["O", "12d", 0.25, 0, 0.5], ["O", "12e", 0.2739, 0, 0]], "relaxed_in": "r²SCAN", "starting_structure": "a calculated one from the Alexandria database"}, "values": {"bulk_modulus_GPa": 129, "shear_modulus_GPa": 64.4, "young_modulus_GPa": 166, "poisson_ratio": 0.29, "elastically_stable": true, "elastic_constants_GPa": {"C11": 222, "C12": 81.8, "C44": 60.9}, "density_g_per_cm3": 6.9, "hydrostatic_bulk_modulus_GPa": 129, "bulk_modulus_bounds_GPa": [129, 129], "shear_modulus_bounds_GPa": [64.3, 64.6], "universal_anisotropy_index": 0.03, "bulk_over_shear_modulus": 2.0, "young_moduli_along_x_y_z_GPa": [178, 178, 178], "linear_compressibilities_along_x_y_z_per_TPa": [2.59, 2.59, 2.59], "longitudinal_sound_speed_km_per_s": 5.58, "transverse_sound_speed_km_per_s": 3.06, "mean_sound_speed_km_per_s": 3.41, "debye_temperature_K": 415, "minimum_lattice_thermal_conductivity_W_per_m_K": 1.1}, "ground_state": {"method": "r²SCAN", "program": "dft", "energy_above_hull_meV_per_atom": 0, "magnetic_order": "none"}, "run_times": {"this_property": ["r²SCAN relaxation in a fixed cell for the elastic constants, 2 runs (20 atoms, 10×10×10 k-mesh, 5 steps): 2.0 to 2.2 min each on 16 vCPUs (AMD EPYC)."]}}